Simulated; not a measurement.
{"formula": "Pr2Te4O11", "space_group": "C2/c", "property": "the gap and the moments in a hybrid functional", "method": {"name": "a hybrid functional, starting from the crystal as relaxed in r²SCAN", "program": "dft", "settings": {"hybrid": "B3LYP"}, "run_in": "B3LYP", "as_run": ["The DFT code calculated the crystal as relaxed in r²SCAN, with no atom moved, in B3LYP, which has 20% exact exchange at every range, with parameters fitted to molecules."], "in_general": "Bands and any moments are made self-consistent in the hybrid from the ground state's magnetic order, with atoms held and without spin–orbit coupling. The less a crystal screens, the more exact exchange it needs. In our tests against 125 nonmagnetic solids' measured gaps, HSE06 was mostly nearer where PBE0 gave under 5 eV, which averaged 0.5 too wide. PBE0 was nearer above. Beyond 6.5 eV both fell short. The DFT code gives the levels and the moments, and our own scripts find the band edges among them.", "caveats": ["The 4f electrons of Pr are held in the core, so these bands lack their levels, some of which may really lie inside a gap.", "Our PAW files hold the 4f electrons of Pr in the core, as those of a trivalent ion, so its 4f moments and levels are left out unless a method treats that shell by name."]}, "notes": ["The DFT code calculated the crystal as relaxed in r²SCAN, with no atom moved, in B3LYP, which has 20% exact exchange at every range, with parameters fitted to molecules.", "The 4f electrons of Pr are held in the core, so these bands lack their levels, some of which may really lie inside a gap."], "values": {"band_gap_by_B3LYP_in_eV": 5.07}, "structure": {"cell": {"a": 12.756, "b": 5.283, "c": 16.475, "beta": 105.44}, "sites": [["Pr", "8f", 0.1178, 0.2449, 0.0375], ["Te", "8f", 0.1184, 0.2261, 0.7011], ["Te", "8f", 0.1319, 0.2205, 0.3727], ["O", "4e", 0, 0.6522, 0.25], ["O", "8f", 0.0255, 0.0953, 0.6008], ["O", "8f", 0.0734, 0.3765, 0.4531], ["O", "8f", 0.1456, 0.45, 0.1716], ["O", "8f", 0.2073, 0.0389, 0.9421], ["O", "8f", 0.2515, 0.4312, 0.3727]], "relaxed_in": "r²SCAN", "starting_structure": "a measured one from the Crystallography Open Database"}, "notes_on_the_results": {"notes": ["Band gap (B3LYP): 5.07 eV, indirect, from Γ to a point near k = (0, 0.57, 0). The least direct gap is 5.27 eV, at a point near k = (1, 0.34, 0). r²SCAN's own gap is 3.84 eV, and its least direct gap is 4.04 eV. Here k is in the reciprocal axes of the conventional cell."]}, "run_times": {"this_calculation": ["B3LYP single point with band energies (34 atoms, 15 k-points, bands at 10 k-points): 5.4 min on 16 vCPUs (AMD EPYC)."]}}